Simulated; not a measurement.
{"formula": "Ti2AuO", "space_group": "Cmcm", "property": "electric field gradients and quadrupole couplings", "method": {"name": "r²SCAN", "program": "dft", "known_error": "These runs use the DFT code's usual PAW data, as the ground state did."}, "notes": ["The gradients are for atoms at rest. Vzz is the tensor's principal value of largest size. A coupling is the size of eQVzz/h, for the isotope's tabulated quadrupole moment Q (Stone, IAEA, INDC(NDS)-0833, 2021). A site's number counts its element's sites in the structure's order.", "Spin–orbit coupling is left out, which can move the gradients at and beside Au. In our tests it moved some heavy elements' by next to nothing, and Bi's in Bi₂Se₃ by over half.", "The gradients are those of the magnetic state, whose order, uneven filling of the orbitals or slight distortion can give a site a gradient or an asymmetry that the structure's symmetry forbids. Where it makes a site's atoms differ, the largest is given. An NQR line leaves out the hyperfine field of that order, which would split it."], "caution": "Some of these results are doubtful; see the notes after them.", "values": {"sites": {"Ti1": {"Vzz_1e21_V_per_m2": 2.91, "asymmetry": 0.17, "isotope": "49Ti", "quadrupole_coupling_size_MHz": 17.4, "highest_NQR_line_MHz": 3.72}, "Ti2": {"Vzz_1e21_V_per_m2": 1.56, "asymmetry": 0.95, "isotope": "49Ti", "quadrupole_coupling_size_MHz": 9.31, "highest_NQR_line_MHz": 1.8}, "Au": {"Vzz_1e21_V_per_m2": 22.1, "asymmetry": 0.28, "Vzz_axis": "along a (towards a neighbouring Au)", "isotope": "197Au", "quadrupole_coupling_size_MHz": 292, "highest_NQR_line_MHz": 148}, "O": {"Vzz_1e21_V_per_m2": 1.05, "asymmetry": 0.1, "isotope": "17O", "quadrupole_coupling_size_MHz": 0.65, "highest_NQR_line_MHz": 0.195}}}, "structure": {"cell": {"a": 2.973, "b": 16.986, "c": 4.213}, "sites": [["Ti", "4c", 0, 0.1117, 0.25], ["Ti", "4c", 0, 0.2924, 0.25], ["Au", "4c", 0, 0.4504, 0.25], ["O", "4c", 0, 0.7019, 0.25]], "relaxed_in": "r²SCAN", "starting_structure": "a calculated one from the Open Quantum Materials Database"}, "ground_state": {"method": "r²SCAN", "program": "dft", "energy_above_hull_meV_per_atom": 119, "magnetic_order": "antiferromagnetic", "kind_of_order_is_decided_in_this_method": false}, "notes_on_the_results": {"notes": ["By Löwdin's projections in the DFT code, Au's d orbitals hold 9.56 electrons, and dxy + dx²−y² − (dxz + dyz)/2 − dz² is −0.09, with z along the axis of Vzz. These counts move charge from anions to cations, so they compare only between sites with like neighbours, and to about 0.03 electron. A positive imbalance makes Vzz more positive, but uneven p orbitals, which aren't counted, often outweigh it.", "The gradient at Au is less sure than the known error says. Those of linear gold(I) were 11 to 38% too small, and those of square-planar gold(III) up to 1.9 mm/s off, most of all where the measured one is near zero.", "At Ti1, Ti2 and O, a coarser mesh of k-points may change the gradient by up to a quarter, or by 0.04 × 10²¹ V/m² where it is small.", "Where the asymmetry is near 1, Vzz's sign and axis say little.", "The remaining notes are on the crystal's structure and ground state.", "The magnetic order is undecided, since the lowest states are too close to rank with confidence. DFT often gives a metal weak moments that the real one lacks, so this one's may not be real."]}, "run_times": {"this_property": ["r²SCAN single point with electric field gradients (16 atoms, 918 k-points, spin-polarised): 1.9 min on 16 vCPUs (Intel Xeon).", "r²SCAN single point with electric field gradients on a coarser k-mesh as a check (16 atoms, 432 k-points, spin-polarised): 2.9 min on 4 vCPUs (Intel Xeon).", "r²SCAN single point (16 atoms, 480 k-points, spin-polarised): 93 s on 16 vCPUs (AMD EPYC).", "Together these used 66 vCPU-minutes."]}}